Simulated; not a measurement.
{"series": "Selective deposition: a molecule's loss from a layer of SiMe₃(NMe₂) [(dimethylamino)trimethylsilane] on bare W(110), by each co-reactant", "what_changes": "the co-reactant", "about": "These values are gathered from the members' own records, and the series may have further members that aren't given here. A pair of members is compared in the methods that have both. The methods disagree on it if two put it in opposite orders, each by more than any stated margin, and it's otherwise too close to tell if one is within that margin. Signs are counted likewise. A percentage is null where the mean size is within the margin. Agreement between methods doesn't show that they're right.", "quantities": [{"quantity": "the energy of the fastest reaction's top, from the reactants, in eV", "methods_and_checks": ["Each member is the first loss from one small, full layer, of a molecule from its better-held half (or of the nearest pairs, for a disulfide). A molecule's going back as it came is left out of the losses by heat. Which sorts were searched depends on what lies near those molecules, such as a proton of the face's, so a difference between members may be their packings' doing. A lower path, or another reaction altogether, may exist. Plane-wave PAW DFT on slabs in the DFT code. Learned potentials proposed the structures, r²SCAN+rVV10 converged them, and any other method is a single point on those. Energies have no zero-point terms. The fastest of the searched reactions is taken for each member, by transition-state theory at 250 °C and 10 Pa, so its sort can change along the series. No rate can exceed the gas's collisions with a site. A star marks what is bound to the surface, and an amorphous face is one small patch, whose sites may not be typical. A product can fall back until its by-product leaves, or until a further step uses it up, which is assumed to take a second. An H atom that splits off an arriving molecule on a metal is assumed not to return. This method's transition states missed our check against measurements: r²SCAN+rVV10 put 18 of 19, mostly of small molecules on silicon and metals, lower against the gas than experiments do, and was off by 0.38 eV on average (76% of their mean size, or 3.7 decades in a rate at 250 °C), and rev-vdW-DF2 by 0.30 eV (59%). A second check judged r²SCAN+rVV10's mean errors by pass marks that we fixed beforehand. Its measurements are mostly of small molecules, and its desorptions mostly of weakly bound ones, near 200 K. The 55 free-energy barriers to desorption from metals were 22% off, mostly too high, which passes, but is no better than guessing one value for all (rev-vdW-DF2 was 30% off, mostly too low, and misses). Without Au and Ag r²SCAN+rVV10's error is 32%, which would miss. The 31 on bare oxides and graphite were 18% off, which passes (rev-vdW-DF2 was 29% off, and misses). The 20 prefactors of desorption were 1.5 decades off, mostly too high, which only just passes, but is no better than guessing one value for all. The 16 free-energy barriers to a first reaction on metals were 26% off, mostly too low, which misses (rev-vdW-DF2 was 26% off, mostly too low, and misses). The 14 free-energy barriers to a layer's decomposition on metals were 51% off, mostly too high, which misses, and is no better than guessing one value for all (rev-vdW-DF2 was 50% off, and misses). The worst was four times too high, in a perfect layer that left its fragments no free site, and 3 more layers gave no value. The 10 chances that a precursor reacts at a collision were 4.2 decades off, too high in 8, which misses, and is no better than guessing one value for all (rev-vdW-DF2 was 4.0 decades off, too high in 8, and misses). About half of those references are our estimates from the dose that saturates a face, whereas the calculation is for its best site. The 12 chances that H₂ or CH₄ reacts at a collision with a metal were 1.6 decades off, too high in 12, which passes (rev-vdW-DF2 was 1.0 decades off, too high in 10, and passes). The 43 full layers' densities were 27% off, which misses. On metals the outcome was right for 42 of 43 molecules that react on heating, and 18 of 27 that leave whole, which misses. Another 5 of its slowest cases hadn't ended. No rate was checked for a precursor of Mo, Ru or Hf, on a native oxide, or for any precursor on a layer. These are calculated steps on ideal slabs, and no forecast of whether or where a film grows, even where the methods agree. A rule that we built on such steps called 22 of 50 published cases of selective deposition rightly (44%), where always saying “no selectivity” gets 25."], "members": [{"member": "H₂ [hydrogen]", "note": "C₅H₁₄NSi* + H₂ → SiMe₃(NMe₂) + H*. Its saddle is very loose, or another motion's. In r²SCAN+rVV10 its products lie 0.26 eV above that top, which can matter more to its rate. Its cell is the wider one. The layer is crowded, in that its weakest molecule gains 0.3 eV less than a lone one in r²SCAN+rVV10. Any one molecule's loss can relieve that, so a fast loss may only thin the layer.", "r²SCAN+rVV10": 0.24, "rev-vdW-DF2": 0.26, "optB88-vdW": 0.22}, {"member": "H₂O [water]", "note": "C₅H₁₄NSi* + H₂O → SiMe₃(NMe₂) + OH*. Its cell is the wider one. The layer is crowded, in that its weakest molecule gains 0.3 eV less than a lone one in r²SCAN+rVV10. Any one molecule's loss can relieve that, so a fast loss may only thin the layer. ", "r²SCAN+rVV10": 0.29, "rev-vdW-DF2": 0.3, "optB88-vdW": 0.22}, {"member": "NH₃ [ammonia]", "note": "C₅H₁₄NSi* + NH₃ → SiMe₃(NMe₂) + NH₂*. Its cell is the wider one. The face has rearranged under the bound molecule, in that 1 of its W–N bonds parted. The binding includes that, and no barrier to it was searched for. The layer is crowded, in that its weakest molecule gains 0.3 eV less than a lone one in r²SCAN+rVV10. Any one molecule's loss can relieve that, so a fast loss may only thin the layer. ", "r²SCAN+rVV10": 0.7, "rev-vdW-DF2": 0.78, "optB88-vdW": 0.82}], "agreement": {"margin": 0.03, "all methods": {"on_each_member's_sign": {"agree": 3, "disagree": 0}, "on_each_pair's_order": {"agree": 2, "disagree": 0, "too_close_to_tell": 1}}, "rev-vdW-DF2 against r²SCAN+rVV10": {"on_each_member's_sign": {"agree": 3, "disagree": 0}, "on_each_pair's_order": {"agree": 3, "disagree": 0}, "mean_difference": 0.0367, "mean_absolute_difference_as_percent_of_the_mean_size": 8.9, "mean_absolute_difference_in_changes_between_members_as_percent_of_their_mean_size": 15.2}, "optB88-vdW against r²SCAN+rVV10": {"on_each_member's_sign": {"agree": 3, "disagree": 0}, "on_each_pair's_order": {"agree": 2, "disagree": 0, "too_close_to_tell": 1}, "mean_difference": 0.01, "mean_absolute_difference_as_percent_of_the_mean_size": 17.1, "mean_absolute_difference_in_changes_between_members_as_percent_of_their_mean_size": 41.3}}}, {"quantity": "the fastest reaction's barrier from the bound molecule, in eV", "methods_and_checks": ["Each member is the first loss from one small, full layer, of a molecule from its better-held half (or of the nearest pairs, for a disulfide). A molecule's going back as it came is left out of the losses by heat. Which sorts were searched depends on what lies near those molecules, such as a proton of the face's, so a difference between members may be their packings' doing. A lower path, or another reaction altogether, may exist. Plane-wave PAW DFT on slabs in the DFT code. Learned potentials proposed the structures, r²SCAN+rVV10 converged them, and any other method is a single point on those. Energies have no zero-point terms. The fastest of the searched reactions is taken for each member, by transition-state theory at 250 °C and 10 Pa, so its sort can change along the series. No rate can exceed the gas's collisions with a site. A star marks what is bound to the surface, and an amorphous face is one small patch, whose sites may not be typical. A product can fall back until its by-product leaves, or until a further step uses it up, which is assumed to take a second. An H atom that splits off an arriving molecule on a metal is assumed not to return. This method's transition states missed our check against measurements: r²SCAN+rVV10 put 18 of 19, mostly of small molecules on silicon and metals, lower against the gas than experiments do, and was off by 0.38 eV on average (76% of their mean size, or 3.7 decades in a rate at 250 °C), and rev-vdW-DF2 by 0.30 eV (59%). A second check judged r²SCAN+rVV10's mean errors by pass marks that we fixed beforehand. Its measurements are mostly of small molecules, and its desorptions mostly of weakly bound ones, near 200 K. The 55 free-energy barriers to desorption from metals were 22% off, mostly too high, which passes, but is no better than guessing one value for all (rev-vdW-DF2 was 30% off, mostly too low, and misses). Without Au and Ag r²SCAN+rVV10's error is 32%, which would miss. The 31 on bare oxides and graphite were 18% off, which passes (rev-vdW-DF2 was 29% off, and misses). The 20 prefactors of desorption were 1.5 decades off, mostly too high, which only just passes, but is no better than guessing one value for all. The 16 free-energy barriers to a first reaction on metals were 26% off, mostly too low, which misses (rev-vdW-DF2 was 26% off, mostly too low, and misses). The 14 free-energy barriers to a layer's decomposition on metals were 51% off, mostly too high, which misses, and is no better than guessing one value for all (rev-vdW-DF2 was 50% off, and misses). The worst was four times too high, in a perfect layer that left its fragments no free site, and 3 more layers gave no value. The 10 chances that a precursor reacts at a collision were 4.2 decades off, too high in 8, which misses, and is no better than guessing one value for all (rev-vdW-DF2 was 4.0 decades off, too high in 8, and misses). About half of those references are our estimates from the dose that saturates a face, whereas the calculation is for its best site. The 12 chances that H₂ or CH₄ reacts at a collision with a metal were 1.6 decades off, too high in 12, which passes (rev-vdW-DF2 was 1.0 decades off, too high in 10, and passes). The 43 full layers' densities were 27% off, which misses. On metals the outcome was right for 42 of 43 molecules that react on heating, and 18 of 27 that leave whole, which misses. Another 5 of its slowest cases hadn't ended. No rate was checked for a precursor of Mo, Ru or Hf, on a native oxide, or for any precursor on a layer. These are calculated steps on ideal slabs, and no forecast of whether or where a film grows, even where the methods agree. A rule that we built on such steps called 22 of 50 published cases of selective deposition rightly (44%), where always saying “no selectivity” gets 25."], "members": [{"member": "H₂ [hydrogen]", "note": "C₅H₁₄NSi* + H₂ → SiMe₃(NMe₂) + H*. Its saddle is very loose, or another motion's. In r²SCAN+rVV10 its products lie 0.26 eV above that top, which can matter more to its rate. Its cell is the wider one. The layer is crowded, in that its weakest molecule gains 0.3 eV less than a lone one in r²SCAN+rVV10. Any one molecule's loss can relieve that, so a fast loss may only thin the layer.", "r²SCAN+rVV10": 0.28, "rev-vdW-DF2": 0.3, "optB88-vdW": 0.29}, {"member": "H₂O [water]", "note": "C₅H₁₄NSi* + H₂O → SiMe₃(NMe₂) + OH*. Its cell is the wider one. The layer is crowded, in that its weakest molecule gains 0.3 eV less than a lone one in r²SCAN+rVV10. Any one molecule's loss can relieve that, so a fast loss may only thin the layer. ", "r²SCAN+rVV10": 0.61, "rev-vdW-DF2": 0.51, "optB88-vdW": 0.48}, {"member": "NH₃ [ammonia]", "note": "C₅H₁₄NSi* + NH₃ → SiMe₃(NMe₂) + NH₂*. Its cell is the wider one. The face has rearranged under the bound molecule, in that 1 of its W–N bonds parted. The binding includes that, and no barrier to it was searched for. The layer is crowded, in that its weakest molecule gains 0.3 eV less than a lone one in r²SCAN+rVV10. Any one molecule's loss can relieve that, so a fast loss may only thin the layer. ", "r²SCAN+rVV10": 1.09, "rev-vdW-DF2": 1.1, "optB88-vdW": 1.21}], "agreement": {"margin": 0.03, "all methods": {"on_each_member's_sign": {"agree": 3, "disagree": 0}, "on_each_pair's_order": {"agree": 3, "disagree": 0}}, "rev-vdW-DF2 against r²SCAN+rVV10": {"on_each_member's_sign": {"agree": 3, "disagree": 0}, "on_each_pair's_order": {"agree": 3, "disagree": 0}, "mean_difference": -0.0233, "mean_absolute_difference_as_percent_of_the_mean_size": 6.6, "mean_absolute_difference_in_changes_between_members_as_percent_of_their_mean_size": 14.8}, "optB88-vdW against r²SCAN+rVV10": {"on_each_member's_sign": {"agree": 3, "disagree": 0}, "on_each_pair's_order": {"agree": 3, "disagree": 0}, "mean_difference": 0.0, "mean_absolute_difference_as_percent_of_the_mean_size": 13.1, "mean_absolute_difference_in_changes_between_members_as_percent_of_their_mean_size": 30.9}}}, {"quantity": "the fastest reaction's effective free-energy barrier G at 250 °C and 10 Pa, in eV, such that its rate for a site is (kT/h) exp(−G/kT)", "methods_and_checks": ["Each member is the first loss from one small, full layer, of a molecule from its better-held half (or of the nearest pairs, for a disulfide). A molecule's going back as it came is left out of the losses by heat. Which sorts were searched depends on what lies near those molecules, such as a proton of the face's, so a difference between members may be their packings' doing. A lower path, or another reaction altogether, may exist. Plane-wave PAW DFT on slabs in the DFT code. Learned potentials proposed the structures, r²SCAN+rVV10 converged them, and any other method is a single point on those. Energies have no zero-point terms. The fastest of the searched reactions is taken for each member, by transition-state theory at 250 °C and 10 Pa, so its sort can change along the series. No rate can exceed the gas's collisions with a site. A star marks what is bound to the surface, and an amorphous face is one small patch, whose sites may not be typical. A product can fall back until its by-product leaves, or until a further step uses it up, which is assumed to take a second. An H atom that splits off an arriving molecule on a metal is assumed not to return. This method's transition states missed our check against measurements: r²SCAN+rVV10 put 18 of 19, mostly of small molecules on silicon and metals, lower against the gas than experiments do, and was off by 0.38 eV on average (76% of their mean size, or 3.7 decades in a rate at 250 °C), and rev-vdW-DF2 by 0.30 eV (59%). A second check judged r²SCAN+rVV10's mean errors by pass marks that we fixed beforehand. Its measurements are mostly of small molecules, and its desorptions mostly of weakly bound ones, near 200 K. The 55 free-energy barriers to desorption from metals were 22% off, mostly too high, which passes, but is no better than guessing one value for all (rev-vdW-DF2 was 30% off, mostly too low, and misses). Without Au and Ag r²SCAN+rVV10's error is 32%, which would miss. The 31 on bare oxides and graphite were 18% off, which passes (rev-vdW-DF2 was 29% off, and misses). The 20 prefactors of desorption were 1.5 decades off, mostly too high, which only just passes, but is no better than guessing one value for all. The 16 free-energy barriers to a first reaction on metals were 26% off, mostly too low, which misses (rev-vdW-DF2 was 26% off, mostly too low, and misses). The 14 free-energy barriers to a layer's decomposition on metals were 51% off, mostly too high, which misses, and is no better than guessing one value for all (rev-vdW-DF2 was 50% off, and misses). The worst was four times too high, in a perfect layer that left its fragments no free site, and 3 more layers gave no value. The 10 chances that a precursor reacts at a collision were 4.2 decades off, too high in 8, which misses, and is no better than guessing one value for all (rev-vdW-DF2 was 4.0 decades off, too high in 8, and misses). About half of those references are our estimates from the dose that saturates a face, whereas the calculation is for its best site. The 12 chances that H₂ or CH₄ reacts at a collision with a metal were 1.6 decades off, too high in 12, which passes (rev-vdW-DF2 was 1.0 decades off, too high in 10, and passes). The 43 full layers' densities were 27% off, which misses. On metals the outcome was right for 42 of 43 molecules that react on heating, and 18 of 27 that leave whole, which misses. Another 5 of its slowest cases hadn't ended. No rate was checked for a precursor of Mo, Ru or Hf, on a native oxide, or for any precursor on a layer. These are calculated steps on ideal slabs, and no forecast of whether or where a film grows, even where the methods agree. A rule that we built on such steps called 22 of 50 published cases of selective deposition rightly (44%), where always saying “no selectivity” gets 25."], "members": [{"member": "H₂ [hydrogen]", "note": "C₅H₁₄NSi* + H₂ → SiMe₃(NMe₂) + H*. Its saddle is very loose, or another motion's. In r²SCAN+rVV10 its products lie 0.26 eV above that top, which can matter more to its rate. In r²SCAN+rVV10 that rate is 10^-1.5 s⁻¹. Its cell is the wider one. The layer is crowded, in that its weakest molecule gains 0.3 eV less than a lone one in r²SCAN+rVV10. Any one molecule's loss can relieve that, so a fast loss may only thin the layer.", "r²SCAN+rVV10": 1.51, "rev-vdW-DF2": 1.41, "optB88-vdW": 1.42}, {"member": "H₂O [water]", "note": "C₅H₁₄NSi* + H₂O → SiMe₃(NMe₂) + OH*. In r²SCAN+rVV10 that rate is 10^-1.8 s⁻¹. Its cell is the wider one. The layer is crowded, in that its weakest molecule gains 0.3 eV less than a lone one in r²SCAN+rVV10. Any one molecule's loss can relieve that, so a fast loss may only thin the layer. ", "r²SCAN+rVV10": 1.54, "rev-vdW-DF2": 1.56, "optB88-vdW": 1.47}, {"member": "NH₃ [ammonia]", "note": "C₅H₁₄NSi* + NH₃ → SiMe₃(NMe₂) + NH₂*. In r²SCAN+rVV10 that rate is 10^-6.1 s⁻¹. Its cell is the wider one. The face has rearranged under the bound molecule, in that 1 of its W–N bonds parted. The binding includes that, and no barrier to it was searched for. The layer is crowded, in that its weakest molecule gains 0.3 eV less than a lone one in r²SCAN+rVV10. Any one molecule's loss can relieve that, so a fast loss may only thin the layer. ", "r²SCAN+rVV10": 1.98, "rev-vdW-DF2": 2.07, "optB88-vdW": 2.11}], "agreement": {"margin": 0.05, "all methods": {"on_each_member's_sign": {"agree": 3, "disagree": 0}, "on_each_pair's_order": {"agree": 2, "disagree": 0, "too_close_to_tell": 1}}, "rev-vdW-DF2 against r²SCAN+rVV10": {"on_each_member's_sign": {"agree": 3, "disagree": 0}, "on_each_pair's_order": {"agree": 2, "disagree": 0, "too_close_to_tell": 1}, "mean_difference": 0.00333, "mean_absolute_difference_as_percent_of_the_mean_size": 4.2, "mean_absolute_difference_in_changes_between_members_as_percent_of_their_mean_size": 40.4}, "optB88-vdW against r²SCAN+rVV10": {"on_each_member's_sign": {"agree": 3, "disagree": 0}, "on_each_pair's_order": {"agree": 2, "disagree": 0, "too_close_to_tell": 1}, "mean_difference": -0.01, "mean_absolute_difference_as_percent_of_the_mean_size": 5.8, "mean_absolute_difference_in_changes_between_members_as_percent_of_their_mean_size": 46.8}}}]}